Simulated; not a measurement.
{"formula": "AcSF", "space_group": "P4/nmm", "property": "point defect", "of": {"defect": "P on S's site"}, "method": {"name": "r²SCAN supercell at one k-point, searched from several starting structures in PBEsol, corrected for its size, and set against HSE06's band edges", "program": "VASP 6.6.1, with our DFT code for the band edges and the permittivity, and pydefect 0.10.1 for the correction", "known_error": "Twenty-four acceptors' levels were 0.26 eV from measured ones on average, and mostly too deep; formation energies were 0.5 eV off for Schottky and Frenkel pairs, nearly all in halides, and a like calculation of neutral oxygen vacancies was 0.8 eV off."}, "notes": ["Charges from +3 to −1 were calculated, in a supercell of 48 atoms whose images lie 11.0 Å apart. There, at one mean-value k-point, away from Γ, VASP relaxed 16 defect structures with PBEsol, and then, with r²SCAN, the best at each charge that the defect held. A relaxation stops, often at its first step in the second functional, once it is predicted to gain under 4 meV more in the first or 8 meV in the second, and that gain is counted. One that runs out of steps may have up to 50 meV left. The size correction (after Kumagai and Oba) uses a static permittivity of 15.4 to 15.9 by axis.", "The band edges are HSE06's, by our DFT code, 2.9 eV apart. Aligned by the mean electrostatic potential, HSE06's valence-band top lies 0.46 eV below r²SCAN's, and its conduction-band bottom 0.05 eV above r²SCAN's, whose gap is 2.41 eV with the supercell's settings. These values leave out spin–orbit coupling, which narrows the ground state's gap by 0.07 eV. Unless it is said below, a deep level stays put while those edges move, so its depth changes by that edge's shift.", "Only the nearest neighbours are listed, so longer bonds may be left out.", "The remaining notes are on the crystal's structure and ground state.", "The gap in r²SCAN is typically 20 to 30% too narrow, by our tests."], "caution": "Some of these results are doubtful; see the notes after them.", "values": {"stable_charges": null, "transition_levels": null, "formation_energy_with_fermi_level_at_valence_band_top_eV": null, "formation_energy_with_fermi_level_in_mid_gap_eV": null}, "structure": {"origin_choice": 2, "cell": {"a": 4.218, "c": 7.1}, "sites": [["Ac", "2c", 0.25, 0.25, 0.2299], ["S", "2c", 0.25, 0.25, 0.6566], ["F", "2a", 0.75, 0.25, 0]], "relaxed_in": "r²SCAN", "starting_structure": "a guess, made by putting other elements into another crystal's structure, and relaxing or resizing it with learned potentials"}, "ground_state": {"method": "r²SCAN", "program": "our DFT code", "energy_above_hull_meV_per_atom": 0, "magnetic_order": "none"}, "notes_on_the_results": {"notes": ["The defect's levels aren't settled, since at a charge of +3 and +1 a run didn't finish or didn't settle.", "The study goes on without counting those runs of the defect, so none of the numbers below is settled. As the Fermi level rises through the gap, the defect's charge goes from +3 to +1, then 0, then −1. (+3/+1) lies 1.31 eV above the valence-band top and 1.60 eV below the conduction-band bottom. It takes more than one electron at once (negative U), and there the charge +2 lies 0.21 eV higher. (+1/0) lies 1.55 eV above the valence-band top and 1.37 eV below the conduction-band bottom. (0/−1) lies 1.67 eV above the valence-band top and 1.25 eV below the conduction-band bottom. A missing state could only deepen the acceptor level.", "At a charge of −1, it has 5 Ac at 2.99 to 3.05 Å and 4 F at 3.27 Å, where S had 5 Ac at 3.03 to 3.09 Å and 4 F at 3.22 Å. At a charge of 0, with one unpaired electron and 68% of the atoms' spin on one P, it has 5 Ac at 3.10 to 3.14 Å, 4 F at 3.18 to 3.21 Å and 4 S at 3.69 to 3.77 Å, where S had 5 Ac at 3.03 to 3.09 Å, 4 F at 3.22 Å and 4 S at 3.72 Å. At a charge of +1, it has 1 S at 2.22 Å, 4 Ac at 2.94 to 3.21 Å and 2 F at 3.37 Å, where S had 5 Ac at 3.03 to 3.09 Å and 4 F at 3.22 Å (of which 1 Ac is now 3.76 Å away and 2 F are now 3.56 Å away), and lies 0.7 Å off the site, and one S atom has moved 0.8 Å towards the defect's site. At a charge of +3, it has 2 S at 2.16 Å and 3 Ac at 2.90 to 3.20 Å, where S had 5 Ac at 3.03 to 3.09 Å and 4 F at 3.22 Å (of which 2 Ac are now 4.18 to 4.23 Å away and 4 F are now 3.56 to 4.34 Å away), and lies 1.3 Å off the site.", "Formation energy, not settled: 1.32 eV with the Fermi level in mid-gap (−2.76 eV at the valence-band top and 0.16 eV at the conduction-band bottom), under the conditions of growth that favour the defect most, with chemical potentials, counted from the elements at 0 K, of −0.20 eV for P and −2.21 eV for S, in equilibrium with solid Ac₂SF₄ from Alexandria, solid AcP (structure by analogy) and solid AcP₂ (structure by analogy). Where the energy is below zero, the defect would form until it had moved the Fermi level.", "At a charge of −1 the defect can capture a hole from the valence-band top, which frees 1.67 eV. Its luminescence isn't settled, since its levels aren't, so these numbers are only for information. The atoms then move, by 3.4 amu^½ Å in mass-weighted distance, and give 0.68 eV to phonons, so the emission peaks at 0.99 eV. Of that relaxation, 0.30 eV is the correction for the cell's size, mostly for the ions' polarisation beyond it. The motion and its forces are only those within the cell. By the forces that set off that motion, the phonons' mean energy is 26 meV, and so the Huang–Rhys factor is 26. That makes the band 0.31 eV wide at half its height in the cold, and 0.46 eV at 300 K. The two states' parabolas cross 0.36 eV up, which is the classical barrier to capture without light. Any error in HSE06's gap passes into these energies.", "At a charge of +3 and +1 at least one starting structure didn't settle, or rearranged the whole cell, and is left out."]}, "run_times": {"this_property": ["Our DFT code, r²SCAN single point (6 atoms, 64 k-points): 4 s on 4 vCPUs (Intel Xeon).", "Our DFT code, HSE06 single point with band energies (6 atoms, 64 k-points, bands at 1 k-point): 24 s on 16 vCPUs (AMD EPYC).", "Our DFT code, r²SCAN single point with band energies (6 atoms, 144 k-points, bands at 4 k-points): 7 s on 4 vCPUs (Intel Xeon).", "Our DFT code, r²SCAN DFPT Γ-point phonons, permittivity and Born charges with their ground state (6 atoms, 128 k-points, 128-point k-mesh for the field's response in a reduced basis, 864-point k-mesh for the sum of the electric susceptibility): 65 s on 16 vCPUs (Intel Xeon).", "pydefect, finite-size charge corrections, 16 runs: 2 to 4 s each on 4 vCPUs, summing to 39 s.", "Its runs, timed or not, include those on the perfect crystal, and any on an element, but not those behind its hull of competing phases."]}}